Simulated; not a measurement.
{"formula": "BaPr2NiO5", "space_group": "Immm", "property": "band gap and magnetic moments under pressure", "method": {"name": "r²SCAN+U (U = 2.4 eV on Ni), from cells of slightly less and more volume with the shape and atoms relaxed, at 0 K", "program": "our DFT code", "known_error": "In our tests of r²SCAN on nine mostly stiff crystals without moments, the gap's dE/d ln V was on average 1.0 eV from the measured one and its dE/dP 7 meV per GPa, though a soft crystal's error per GPa can be many times that, and those tests say nothing of a magnet's slopes; none of those tests used our PAW files with 4f in the core."}, "notes": ["With 4f held in the core, the band edges are those of the other electrons, and the real crystal may have a 4f level between them.", "The remaining notes are on the crystal's structure and ground state.", "Pr is calculated as trivalent, with its 4f electrons held in the core, so their moment and levels are left out. Its PAW file is pslibrary's, regenerated with an added f projector that was set by agreement with VASP.", "Pr's filled 4f level can really lie above the anions' bands, and narrow the gap greatly.", "In our tests on oxides of divalent Mn or Ni, the gap in r²SCAN with a U was mostly too narrow, by up to 1.8 eV.", "r²SCAN+U can choose the wrong magnetic order, or give one to a crystal that really has none."], "values": {"gap_slope_with_pressure_meV_per_GPa": -35.9, "gap_slope_with_log_volume_eV": 4.58, "least_direct_gap_slope_with_log_volume_eV": 4.51, "log_moment_slope_with_log_volume": 0.04, "hydrostatic_bulk_modulus_GPa": 127}, "structure": {"cell": {"a": 3.854, "b": 5.985, "c": 11.832}, "sites": [["Ba", "2a", 0, 0, 0], ["Pr", "4j", 0.5, 0, 0.2976], ["Ni", "2c", 0.5, 0.5, 0], ["O", "2d", 0.5, 0, 0.5], ["O", "8l", 0, 0.2418, 0.3571]], "relaxed_in": "r²SCAN+U (U = 2.4 eV on Ni)", "starting_structure": "a measured one from the Crystallography Open Database"}, "ground_state": {"method": "r²SCAN+U", "program": "our DFT code", "energy_above_hull_meV_per_atom": 0, "band_gap_eV": 2.57, "magnetic_order_without_4f_moments": "antiferromagnetic"}, "notes_on_the_results": {"notes": ["With 2% less and more volume (steps of 0.02 in ln V), and the shape and atoms relaxed, in the same magnetic order, the pressure changes by +2.66 and −2.44 GPa, which is a bulk modulus of 127 GPa. Each 1% of volume changes a by 0.30%, b by 0.38% and c by 0.32%.", "The r²SCAN+U gap changes by −95 meV when squeezed and by +88 meV when stretched, so dE/d ln V is 4.58 eV and dE/dP is −35.9 meV per GPa.", "The least direct gap changes by −93 meV when squeezed and by +87 meV when stretched, so its dE/d ln V is 4.51 eV and its dE/dP is −35.4 meV per GPa.", "The integral of the spin density's size, which is 0.23 μB per atom, changes by −0.09% when squeezed and by +0.08% when stretched, so d ln m/d ln V is 0.04."]}, "run_times": {"this_property": ["Our DFT code, r²SCAN+U relaxation in a fixed cell, 7 runs (18 atoms, 160 k-points, spin-polarised): from 35 s (3 steps) to 74 s (4 steps) on 16 vCPUs (AMD EPYC), summing to 6.7 min.", "Our DFT code, r²SCAN+U single point with band energies, 3 runs (18 atoms, 160 k-points, bands at 27 k-points, spin-polarised): 24 to 29 s each on 16 vCPUs (AMD EPYC), summing to 78 s.", "Together these used 2.1 vCPU-hours."]}}